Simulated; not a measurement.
{"formula": "AlPO4", "space_group": "Ima2", "property": "electric field gradients and quadrupole couplings", "method": {"name": "r²SCAN", "program": "dft", "known_error": "In our tests on 74 crystals, 83 quadrupole couplings of various elements lay typically 10% from the measured ones, and within 25% four times in five, though small ones can be far off."}, "notes": ["The gradients are for atoms at rest. Vzz is the tensor's principal value of largest size. A coupling is the size of eQVzz/h, for the isotope's tabulated quadrupole moment Q (Stone, IAEA, INDC(NDS)-0833, 2021). A site's number counts its element's sites in the structure's order.", "The remaining notes are on the crystal's structure and ground state.", "The gap in r²SCAN is typically 20 to 30% too narrow, by our tests."], "caution": "Some of these results are doubtful; see the notes after them.", "values": {"sites": {"Al1": {"Vzz_1e21_V_per_m2": 0.199, "asymmetry": 0.9, "Vzz_axis": "towards a neighbouring O", "isotope": "27Al", "quadrupole_coupling_size_MHz": 0.704, "highest_NQR_line_MHz": 0.189}, "Al2": {"Vzz_1e21_V_per_m2": 0.62, "asymmetry": 0.68, "Vzz_axis": "at 76° to its shortest bond (to O)", "isotope": "27Al", "quadrupole_coupling_size_MHz": 2.21, "highest_NQR_line_MHz": 0.617}, "Al3": {"Vzz_1e21_V_per_m2": 0.52, "asymmetry": 0.98, "isotope": "27Al", "quadrupole_coupling_size_MHz": 1.84, "highest_NQR_line_MHz": 0.487}, "P1": {"Vzz_1e21_V_per_m2": 0.43, "asymmetry": 0.94}, "P2": {"Vzz_1e21_V_per_m2": 0.66, "asymmetry": 0.69}, "P3": {"Vzz_1e21_V_per_m2": -0.59, "asymmetry": 0.73}, "O1": {"Vzz_1e21_V_per_m2": 11.2, "asymmetry": 0.02, "isotope": "17O", "quadrupole_coupling_size_MHz": 6.94, "highest_NQR_line_MHz": 2.08}, "O2": {"Vzz_1e21_V_per_m2": 11.2, "asymmetry": 0.02, "isotope": "17O", "quadrupole_coupling_size_MHz": 6.91, "highest_NQR_line_MHz": 2.07}, "O3": {"Vzz_1e21_V_per_m2": 10.7, "asymmetry": 0.11, "isotope": "17O", "quadrupole_coupling_size_MHz": 6.6, "highest_NQR_line_MHz": 1.98}, "O4": {"Vzz_1e21_V_per_m2": 10.2, "asymmetry": 0.15, "isotope": "17O", "quadrupole_coupling_size_MHz": 6.33, "highest_NQR_line_MHz": 1.89}, "O5": {"Vzz_1e21_V_per_m2": 10.3, "asymmetry": 0.15, "isotope": "17O", "quadrupole_coupling_size_MHz": 6.37, "highest_NQR_line_MHz": 1.9}, "O6": {"Vzz_1e21_V_per_m2": 10.8, "asymmetry": 0.05, "isotope": "17O", "quadrupole_coupling_size_MHz": 6.69, "highest_NQR_line_MHz": 2.01}, "O7": {"Vzz_1e21_V_per_m2": 10.6, "asymmetry": 0.1, "isotope": "17O", "quadrupole_coupling_size_MHz": 6.53, "highest_NQR_line_MHz": 1.96}, "O8": {"Vzz_1e21_V_per_m2": 10.5, "asymmetry": 0.11, "isotope": "17O", "quadrupole_coupling_size_MHz": 6.49, "highest_NQR_line_MHz": 1.94}, "O9": {"Vzz_1e21_V_per_m2": 10.6, "asymmetry": 0.13, "isotope": "17O", "quadrupole_coupling_size_MHz": 6.54, "highest_NQR_line_MHz": 1.95}, "O10": {"Vzz_1e21_V_per_m2": 11.1, "asymmetry": 0.03, "isotope": "17O", "quadrupole_coupling_size_MHz": 6.85, "highest_NQR_line_MHz": 2.05}, "O11": {"Vzz_1e21_V_per_m2": 11.1, "asymmetry": 0.04, "isotope": "17O", "quadrupole_coupling_size_MHz": 6.86, "highest_NQR_line_MHz": 2.06}}}, "structure": {"cell": {"a": 18.91, "b": 13.599, "c": 8.428}, "sites": [["Al", "4b", 0.25, 0.1408, 0], ["Al", "8c", 0.0402, 0.6393, 0.5036], ["Al", "8c", 0.0992, 0.0564, 0.5041], ["P", "4b", 0.25, 0.1317, 0.384], ["P", "8c", 0.0391, 0.6428, 0.8771], ["P", "8c", 0.1013, 0.0571, 0.8767], ["O", "4b", 0.25, 0.1329, 0.2041], ["O", "4b", 0.25, 0.2364, 0.4474], ["O", "8c", 0.0604, 0.6294, 0.7038], ["O", "8c", 0.0411, 0.1295, 0.3943], ["O", "8c", 0.0499, 0.1149, 0.9814], ["O", "8c", 0.0606, 0.7449, 0.9325], ["O", "8c", 0.0778, 0.5669, 0.9785], ["O", "8c", 0.0893, 0.5534, 0.3973], ["O", "8c", 0.0888, 0.0854, 0.7035], ["O", "8c", 0.1766, 0.0818, 0.9234], ["O", "8c", 0.1849, 0.0773, 0.4433]], "relaxed_in": "r²SCAN", "starting_structure": "a calculated one from the Materials Project"}, "ground_state": {"method": "r²SCAN", "program": "dft", "energy_above_hull_meV_per_atom": 19, "magnetic_order": "none"}, "notes_on_the_results": {"notes": ["By Löwdin's projections, Al1's p orbital along the axis of Vzz holds 0.35 electrons, and the two across it 0.35 each on average; Al2's p orbital along the axis of Vzz holds 0.34 electrons, and the two across it 0.36 each on average; Al3's p orbital along the axis of Vzz holds 0.35 electrons, and the two across it 0.36 each on average. These counts move charge from anions to cations, so they compare only between sites with like neighbours, and to about 0.03 electron. In our tests an imbalance of under 0.2 electron followed the gradient poorly.", "Where the asymmetry is near 1, Vzz's sign and axis say little.", "The remaining notes are on the crystal's structure and ground state.", "The crystal's relaxation moved far from the starting structure.", "The crystal lies 19 meV per atom above another structure of this formula, a measured one (COD 9010367) in space group P3_121."]}, "run_times": {"this_property": ["r²SCAN single point with electric field gradients (60 atoms, 45 k-points): 70 s on 16 vCPUs (Intel Xeon).", "r²SCAN single point (60 atoms, 45 k-points): 74 s on 16 vCPUs (Intel Xeon).", "Together these used 38 vCPU-minutes."]}}